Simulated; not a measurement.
{"formula": "Ti8IrSi2", "space_group": "C2/m", "property": "orbital make-up of the electronic states", "method": {"name": "r²SCAN, with Löwdin's projections of the states", "program": "our DFT code", "known_error": "In our tests on 61 crystals, our DFT code and VASP agreed within 0.05 eV on a centre and 1 point on a share nine times in ten, but another choice of orbitals often changes a share by 10 to 60% of itself, and typically moves a centre by 0.1 eV, or by 0.3 for an early metal's d and 0.7 for a metal's p."}, "notes": ["Our DFT code projects the states on free atoms' orbitals, made orthogonal by Löwdin's method, and our own script averages over energy, so counts and shares are approximate.", "A shell's centre is the mean energy of the middle 80% of its filled states, over all its element's atoms, and its marks are the means around their 10% and 90% points. Its count includes its share of the bonds, so a formally empty shell has one too.", "Energies are from the Fermi level, and states are counted down to −12 eV, or −17 for Ti 3d and Si 3p. A shell may have gaps between its marks, so its centre is a mean and needn't be a level. Weight in a distant band can pull a mark far out, and the centre too.", "Densities of states are of both spins, and are converged to about 5%, except beside narrow peaks and in dips. Those at the Fermi level are averaged over about 0.1 eV, so beside a steep edge they take in its tail.", "The rest of the states lies in shells that aren't named, such as most elements' outer s, or in no orbital, as between the atoms. Most metals' empty p shells aren't projected on, so their neighbours' counts and shares take in part of that weight.", "These states are calculated without spin–orbit coupling, which would split Ir 5d."], "values": {"filled_shells": {"Ti 3d": {"electrons_per_atom": 3.0, "centre_eV": -1.57, "lower_mark_eV": -4.0, "upper_mark_eV": -0.3}, "Ir 5d": {"electrons_per_atom": 7.9, "centre_eV": -3.55, "lower_mark_eV": -4.3, "upper_mark_eV": -2.2}, "Si 3p": {"electrons_per_atom": 3.2, "centre_eV": -3.15, "lower_mark_eV": -4.6, "upper_mark_eV": -1.5}}, "states_at_the_fermi_level_per_eV_per_atom": 0.95, "mean_states_per_eV_per_atom_in_ranges_from_the_fermi_level": {"−1.5 to 0 eV": 1.03, "−0.3 to 0 eV": 0.76, "0 to 0.3 eV": 0.88, "0 to 1.5 eV": 1.05}, "shares_at_the_fermi_level_percent": {"Ti 3d": 87, "Si 3p": 2, "Ir 5d": 2, "the rest": 9}, "states_at_the_fermi_level_per_eV_per_atom_of_its_element": {"Ti 3d": 1.14, "Ir 5d": 0.21, "Si 3p": 0.12}}, "structure": {"cell": {"a": 14.57, "b": 3.968, "c": 6.664, "beta": 114.3}, "sites": [["Ti", "4i", 0.0865, 0, 0.4529], ["Ti", "4i", 0.1734, 0, 0.9198], ["Ti", "4i", 0.318, 0, 0.7271], ["Ti", "4i", 0.4658, 0, 0.2067], ["Ir", "2a", 0, 0, 0], ["Si", "4i", 0.3094, 0, 0.3281]], "relaxed_in": "r²SCAN", "starting_structure": "a calculated one from the Alexandria database"}, "ground_state": {"method": "r²SCAN", "program": "our DFT code", "energy_above_hull_meV_per_atom": 102, "magnetic_order": "none"}, "notes_on_the_results": {"notes": ["Within 1.5 eV of the Fermi level the density of states, per eV and atom and averaged over about 0.1 eV, is highest (1.45) at +1.20 eV. Within 1.5 eV of the Fermi level it is lowest (0.59) at the lower end of that range."]}, "run_times": {"this_property": ["Our DFT code, r²SCAN single point with density of states (11 atoms, 486 k-points, 3,179-point k-mesh for the density of states): 79 s on 16 vCPUs (Intel Xeon)."]}}